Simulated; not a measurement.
{"formula": "Sc2FeIrGa4", "space_group": "Amm2", "property": "altermagnetism and spin splitting", "method": {"name": "r²SCAN", "program": "dft", "known_error": "Its classing of a given order agreed with a second analysis for all 137 antiferromagnets in our tests, so it is as sure as the calculated order and structure."}, "notes": ["The values leave out spin–orbit coupling.", "The remaining notes are on the crystal's structure and ground state.", "r²SCAN puts the magnetic metals Cr, Fe and Co too low in energy beside many of their compounds, so one that has been made can seem unstable, most of all where that element is among its competing phases.", "r²SCAN can give a metal moments that are too large, or that the real one lacks, and can choose the wrong order."], "structure": {"cell": {"a": 6.449, "b": 4.126, "c": 9.852}, "sites": [["Sc", "2a", 0, 0, 0], ["Sc", "2b", 0.5, 0, 0.1636], ["Fe", "2a", 0, 0, 0.2898], ["Ir", "2b", 0.5, 0, 0.8783], ["Ga", "4c", 0.1957, 0, 0.7128], ["Ga", "4c", 0.2968, 0, 0.4536]], "relaxed_in": "r²SCAN", "starting_structure": "a calculated one from the Open Quantum Materials Database"}, "values": {"is_altermagnet": false, "largest_spin_moment_within_a_sphere_μB": 2.54}, "ground_state": {"method": "r²SCAN", "program": "dft", "energy_above_hull_meV_per_atom": 104, "magnetic_order": "antiferromagnetic"}, "notes_on_the_results": {"notes": ["In the calculated order, spins are parallel out to 5.34 Å, and opposed in all of the Fe–Fe pairs at 6.45 Å and in all at 7.66 Å. The real crystal's pattern can be another.", "It isn't an altermagnet, since a translation takes one spin's atoms to the other's, which makes the two spins' bands the same at every k-point. None of the orders that were searched is one."]}}